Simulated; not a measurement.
{"material": "amorphous SiO₂/largely crystalline HfO₂ with an oxide layer of 75% Gd and 25% Zr", "family": "dipole layers between amorphous silica and largely crystalline hafnia", "design": {"dopant": "Zr", "codopant": "Gd", "share": 75}, "added_cations_1e14_per_cm2": {"Gd": 5.44, "Zr": 1.81}, "method": "Learned potentials made this structure. NEP89 quenched the two films, and PET-MAD relaxed them, and then, with every mass set to 25 u, melted the middle of the stack at 5000 K, held it at 3200 K for 4.5 ps, cooled it to 1400 K in 9 ps and then to 100 K, and relaxed it. r²SCAN in VASP at 420 eV (PAW, Γ point, dipole correction) then relaxed it for up to 12 steps, towards 0.12 eV/Å. Atoms tagged 0 stayed where the potentials put them, and those tagged 2 moved as one body. A threshold shift is the vacuum step of a blank, which is the same stack with a layer of HfO₂, less this stack's. The learned potential is poor for open 4f shells, so it melted Y in place of Gd, and only the DFT relaxation tells the two apart. There Gd is trivalent, with its 4f electrons held in the core, so their levels are left out of the gap. Our DFT code has no PAW file of Eu, Gd or Yb with 4f in the core, so VASP calculated these cells. The undoped ones are our DFT code's.", "check_against_measurements": "This method missed its check: for six elements, differences between mean shifts were 0.32 V off, where 0.25 was allowed and predicting no change gives 0.44. That supports a large change's direction, and not its size. The other quantities are unchecked. Measured with Gd alone, in other stacks: about −0.35 V from a cap of unknown dose, though +0.11 V without the gate's silicon overlayer (Caraveo-Frescas et al., Applied Physics Letters, 2012). No measured shift was compared for Zr.", "limits": "There is no silicon channel, gate metal or fixed charge, and the layer was put at the interface by hand. The potentials have no explicit long-range electrostatics. PET-MAD's energies favour large dipoles more than r²SCAN's do, so it probably exaggerates differences between layers. The slab's free faces can set its gap. The melt's height is fixed by an assumed volume for each oxide, which the added thickness mostly repeats.", "note": "This is one small glass. Its step scatters from glass to glass by 0.6 to 1.2 V, depending on the layer, so only the mean of many is a prediction. A state's shares are of its weight inside VASP's PAW spheres, and another division would give other shares.", "zero_of_the_shifts": "The blank only adds HfO₂ to HfO₂, which should shift nothing, yet its vacuum step lies 0.26 ± 0.05 V from that of the stack with no layer, for an unknown cause. So the zero of these shifts is unsure by about that much, and those from the blank were mostly more negative than the measured ones. This layer's mean shift is negative from the blank and positive from the stack with no layer, so the calculation doesn't show which way it moves a threshold.", "threshold_shift_of_all_cells_V": {"mean": -0.244, "standard_error": 0.07, "cells": 128, "mean_from_the_stack_with_no_layer": 0.021}, "r2SCAN": {"vacuum_step_hafnia_less_silica_eV": -1.938, "slab_gap_eV": 3.653, "highest_filled_state_shares": {"O": 0.96, "Si": 0.01, "Hf": 0.0, "Gd": 0.03, "Zr": 0.0}, "lowest_empty_state_shares": {"O": 0.15, "Si": 0.0, "Hf": 0.85, "Gd": 0.0, "Zr": 0.0}, "threshold_shift_V": 0.35, "largest_force_left_eV_per_angstrom": 0.084, "dopants": {"Gd": {"effective_coordination_number": 5.4, "oxygen_bond_angstrom": 2.318, "share_of_its_oxygens_on_Si": 0.67, "share_of_its_oxygens_on_Hf": 0.42}, "Zr": {"effective_coordination_number": 5.48, "oxygen_bond_angstrom": 2.086, "share_of_its_oxygens_on_Si": 0.33, "share_of_its_oxygens_on_Hf": 0.83}}, "Si_O_Si_bridges": 39, "oxygens_on_one_Si": 18, "O_O_bonds": 0}, "structure_from_the_learned_potentials": {"cell_angstrom": [10.5, 10.5, 29.0], "elements": "O Si O O Si O O O O O O O Si Si O O Si Si O O Si O O O O O O Si Si O Si Si O Si Si Si O Si O O O Si Si O O O O O Si Si O O Si Si O O O O O O Si O O O O Si O O O O Si O O O O Hf O O Hf O O O O O O O Hf O O O O O O Hf O O O O Hf O O O Hf Hf O O Hf Hf O O O O O O O O Hf O Hf O Hf Hf O Hf O Hf O Hf O Hf Hf O Hf O O Hf O Hf Hf O O Hf O Hf Gd O O O Gd Gd O Gd O Zr Zr Gd O O O O O O O Gd O", "tags": "111010100010011100000100100111111011000101011111000100100001010010110010122222112211112221212122112212111122211111121222122221212111212122211211111111111111111111111", "positions_angstrom": [[7.781, 7.939, 16.078], [0.663, 8.467, 10.747], [9.038, 2.206, 11.928], [10.174, 3.996, 5.087], [5.522, 3.31, 15.174], [6.128, 1.006, 5.565], [5.079, 2.047, 9.554], [4.032, 7.667, 8.188], [0.287, 7.834, 7.403], [8.171, 8.088, 7.753], [4.54, 4.537, 15.607], [9.475, 1.37, 5.478], [5.433, 10.312, 6.46], [4.103, 3.534, 9.258], [9.872, 8.613, 9.735], [6.24, 5.73, 12.056], [9.619, 8.668, 8.153], [2.504, 10.096, 6.721], [2.319, 4.42, 5.466], [2.261, 8.677, 5.919], [0.765, 8.012, 5.859], [6.918, 6.638, 9.843], [1.303, 0.606, 6.348], [10.314, 9.224, 5.248], [6.098, 6.803, 14.276], [5.412, 8.695, 6.142], [7.575, 3.194, 5.389], [0.377, 5.002, 14.715], [4.422, 8.767, 11.996], [5.077, 4.73, 9.818], [6.709, 7.111, 12.794], [7.694, 2.456, 11.034], [10.285, 4.043, 9.653], [4.936, 7.294, 6.884], [6.427, 5.238, 10.531], [6.633, 6.861, 15.834], [6.409, 2.52, 7.692], [6.594, 1.3, 8.753], [6.242, 6.45, 7.332], [2.986, 3.22, 10.395], [8.523, 5.543, 8.311], [9.859, 7.586, 13.294], [10.264, 0.127, 6.132], [7.777, 1.36, 9.789], [10.342, 6.494, 14.362], [4.041, 10.248, 12.591], [7.456, 3.971, 10.527], [3.59, 7.636, 12.782], [9.132, 2.937, 5.796], [0.816, 5.0, 5.72], [6.099, 10.469, 7.942], [1.874, 7.8, 9.863], [6.217, 2.586, 6.066], [9.75, 4.507, 8.185], [0.19, 4.112, 13.389], [9.269, 3.171, 7.4], [0.504, 5.069, 7.318], [4.152, 6.164, 6.008], [0.719, 6.55, 5.155], [4.15, 8.968, 10.391], [3.755, 4.588, 6.238], [3.521, 2.855, 17.798], [2.544, 9.824, 8.313], [3.454, 4.271, 7.802], [0.211, 7.431, 11.928], [7.463, 6.754, 8.324], [8.29, 7.334, 12.921], [6.523, 1.976, 12.068], [3.888, 0.28, 6.318], [4.923, 3.544, 5.74], [3.138, 8.563, 9.2], [9.679, 10.195, 7.595], [8.746, 7.799, 20.163], [2.67, 2.542, 21.893], [10.444, 2.534, 22.087], [4.074, 7.784, 22.383], [2.702, 0.785, 23.844], [7.954, 0.786, 23.844], [7.746, 2.496, 19.824], [1.369, 4.168, 19.921], [10.438, 6.03, 22.092], [7.948, 4.285, 23.858], [3.88, 4.274, 20.184], [0.909, 2.641, 17.959], [9.157, 4.265, 20.236], [5.175, 7.355, 16.413], [9.321, 4.281, 22.383], [2.698, 4.282, 23.853], [0.263, 0.779, 23.902], [2.256, 0.597, 15.525], [2.661, 6.028, 21.896], [5.999, 6.4, 18.944], [7.911, 6.028, 21.897], [9.938, 7.777, 18.372], [7.921, 2.544, 21.897], [10.445, 9.529, 22.084], [6.22, 2.858, 16.623], [3.471, 7.804, 20.171], [1.412, 2.533, 23.475], [7.951, 7.782, 23.848], [2.43, 8.381, 15.158], [5.509, 7.788, 23.913], [7.57, 9.769, 19.769], [8.187, 3.632, 16.216], [8.902, 5.931, 18.249], [0.813, 9.291, 18.787], [4.074, 4.285, 22.382], [6.663, 2.536, 23.48], [5.19, 9.533, 22.091], [7.058, 5.394, 16.35], [3.491, 6.064, 18.084], [8.722, 9.666, 18.094], [5.949, 8.97, 19.188], [10.061, 4.59, 16.152], [6.662, 4.074, 19.469], [0.259, 7.782, 23.908], [4.674, 7.801, 18.322], [5.514, 0.785, 23.905], [9.326, 7.78, 22.38], [5.507, 4.285, 23.912], [10.303, 0.918, 18.43], [4.08, 0.787, 22.379], [2.699, 7.782, 23.85], [6.658, 6.034, 23.483], [5.195, 2.537, 22.09], [7.661, 5.861, 19.798], [5.187, 6.036, 22.096], [2.573, 9.793, 19.816], [2.668, 9.532, 21.894], [2.558, 5.857, 19.809], [1.727, 9.471, 16.58], [0.826, 6.367, 18.853], [1.411, 9.529, 23.475], [9.16, 0.857, 20.19], [7.92, 9.532, 21.896], [2.639, 2.559, 19.566], [0.257, 4.28, 23.909], [9.331, 0.781, 22.378], [6.661, 9.534, 23.477], [1.348, 0.953, 19.752], [1.963, 4.958, 15.131], [1.407, 6.029, 23.479], [6.592, 0.99, 19.692], [9.012, 9.481, 15.755], [2.632, 2.742, 15.75], [9.116, 2.313, 15.124], [0.019, 8.173, 16.546], [10.455, 0.238, 16.555], [0.677, 3.193, 11.496], [3.582, 6.61, 14.743], [4.506, 2.349, 14.353], [4.137, 1.872, 12.019], [3.78, 0.836, 20.242], [10.414, 4.408, 18.523], [7.946, 1.702, 13.712], [1.94, 10.188, 13.389], [8.836, 2.702, 18.042], [1.117, 9.827, 11.429], [3.287, 9.351, 17.937], [7.722, 0.009, 14.614], [10.066, 9.059, 14.0], [6.019, 8.432, 12.172], [6.953, 3.462, 14.373], [5.08, 4.458, 17.947], [2.076, 1.81, 12.708]]}, "structure_after_r2SCAN": {"cell_angstrom": [10.5, 10.5, 29.0], "elements": "O Si O O Si O O O O O O O Si Si O O Si Si O O Si O O O O O O Si Si O Si Si O Si Si Si O Si O O O Si Si O O O O O Si Si O O Si Si O O O O O O Si O O O O Si O O O O Si O O O O Hf O O Hf O O O O O O O Hf O O O O O O Hf O O O O Hf O O O Hf Hf O O Hf Hf O O O O O O O O Hf O Hf O Hf Hf O Hf O Hf O Hf O Hf Hf O Hf O O Hf O Hf Hf O O Hf O Hf Gd O O O Gd Gd O Gd O Zr Zr Gd O O O O O O O Gd O", "tags": "111010100010011100000100100111111011000101011111000100100001010010110010122222112211112221212122112212111122211111121222122221212111212122211211111111111111111111111", "positions_angstrom": [[7.742, 8.312, 15.972], [0.702, 8.58, 10.712], [9.082, 2.374, 11.877], [10.174, 3.996, 5.087], [5.492, 3.625, 15.082], [6.128, 1.006, 5.565], [5.066, 2.083, 9.546], [4.032, 7.667, 8.188], [0.287, 7.834, 7.403], [8.171, 8.088, 7.753], [4.497, 4.862, 15.441], [9.475, 1.37, 5.478], [5.433, 10.312, 6.46], [4.094, 3.57, 9.239], [9.887, 8.64, 9.733], [6.226, 5.823, 12.043], [9.619, 8.668, 8.153], [2.504, 10.096, 6.721], [2.319, 4.42, 5.466], [2.261, 8.677, 5.919], [0.765, 8.012, 5.859], [6.9, 6.698, 9.832], [1.303, 0.606, 6.348], [10.314, 9.224, 5.248], [6.094, 7.076, 14.195], [5.412, 8.695, 6.142], [7.575, 3.194, 5.389], [0.32, 5.304, 14.694], [4.444, 8.955, 11.908], [5.06, 4.756, 9.846], [6.699, 7.248, 12.697], [7.744, 2.573, 10.959], [10.278, 4.074, 9.651], [4.936, 7.294, 6.884], [6.412, 5.304, 10.521], [6.593, 7.231, 15.75], [6.409, 2.52, 7.692], [6.594, 1.3, 8.753], [6.242, 6.45, 7.332], [2.957, 3.289, 10.363], [8.523, 5.543, 8.311], [9.796, 7.828, 13.228], [10.264, 0.127, 6.132], [7.784, 1.411, 9.781], [10.221, 6.756, 14.338], [4.12, 10.447, 12.493], [7.484, 4.08, 10.452], [3.523, 7.924, 12.734], [9.132, 2.937, 5.796], [0.816, 5.0, 5.72], [6.099, 10.469, 7.942], [1.902, 7.822, 9.885], [6.217, 2.586, 6.066], [9.75, 4.507, 8.185], [0.218, 4.319, 13.425], [9.269, 3.171, 7.4], [0.504, 5.069, 7.318], [4.152, 6.164, 6.008], [0.719, 6.55, 5.155], [4.168, 9.086, 10.315], [3.755, 4.588, 6.238], [3.385, 3.274, 17.641], [2.544, 9.824, 8.313], [3.454, 4.271, 7.802], [0.27, 7.618, 11.958], [7.463, 6.754, 8.324], [8.278, 7.48, 12.762], [6.565, 2.179, 12.02], [3.888, 0.28, 6.318], [4.923, 3.544, 5.74], [3.146, 8.58, 9.183], [9.679, 10.195, 7.595], [8.614, 8.302, 20.028], [2.485, 3.063, 21.719], [10.259, 3.054, 21.914], [3.889, 8.304, 22.209], [2.517, 1.306, 23.67], [7.769, 1.306, 23.671], [7.617, 2.976, 19.667], [1.258, 4.669, 19.747], [10.253, 6.551, 21.918], [7.763, 4.805, 23.685], [3.732, 4.776, 20.017], [0.784, 3.085, 17.854], [9.019, 4.762, 20.091], [5.141, 7.769, 16.305], [9.136, 4.801, 22.21], [2.513, 4.803, 23.68], [0.078, 1.299, 23.729], [2.196, 0.885, 15.416], [2.477, 6.548, 21.722], [5.861, 6.878, 18.832], [7.726, 6.549, 21.724], [9.823, 8.242, 18.272], [7.736, 3.065, 21.724], [10.26, 10.049, 21.91], [6.166, 3.219, 16.546], [3.363, 8.292, 20.024], [1.227, 3.054, 23.302], [7.766, 8.302, 23.675], [2.323, 8.704, 15.108], [5.325, 8.309, 23.739], [7.455, 10.261, 19.598], [8.097, 4.006, 16.125], [8.793, 6.435, 18.124], [0.726, 9.724, 18.669], [3.889, 4.805, 22.209], [6.478, 3.057, 23.306], [5.006, 10.054, 21.918], [6.974, 5.767, 16.316], [3.361, 6.579, 17.906], [8.615, 10.116, 17.942], [5.847, 9.429, 19.069], [9.982, 4.947, 16.122], [6.552, 4.561, 19.34], [0.075, 8.302, 23.734], [4.581, 8.28, 18.177], [5.329, 1.305, 23.732], [9.141, 8.3, 22.206], [5.322, 4.805, 23.738], [10.185, 1.38, 18.276], [3.895, 1.307, 22.206], [2.514, 8.302, 23.677], [6.473, 6.554, 23.31], [5.01, 3.058, 21.917], [7.533, 6.346, 19.639], [5.002, 6.557, 21.923], [2.468, 10.281, 19.663], [2.484, 10.052, 21.721], [2.442, 6.359, 19.637], [1.633, 9.843, 16.503], [0.711, 6.849, 18.723], [1.226, 10.049, 23.302], [9.031, 1.346, 20.039], [7.736, 10.052, 21.722], [2.476, 3.038, 19.386], [0.072, 4.801, 23.736], [9.146, 1.301, 22.204], [6.476, 10.054, 23.304], [1.227, 1.406, 19.583], [1.895, 5.325, 15.115], [1.222, 6.549, 23.306], [6.483, 1.472, 19.493], [8.955, 9.845, 15.64], [2.56, 3.038, 15.507], [9.07, 2.668, 15.114], [-0.072, 8.574, 16.451], [10.385, 0.63, 16.438], [0.737, 3.335, 11.492], [3.515, 6.929, 14.715], [4.52, 2.613, 14.281], [4.196, 2.072, 11.973], [3.632, 1.346, 20.094], [10.295, 4.886, 18.375], [7.957, 2.038, 13.662], [1.99, 10.317, 13.309], [8.735, 3.14, 17.932], [1.167, 9.982, 11.303], [3.206, 9.816, 17.812], [7.656, 0.358, 14.526], [9.939, 9.324, 13.886], [6.016, 8.548, 12.036], [6.927, 3.811, 14.29], [4.957, 4.901, 17.812], [2.123, 2.011, 12.768]]}, "run_times": ["melt and quench of 2 cells with the learned potential PET-MAD, 64 runs (165 atoms): 2,067 to 12,737 s each on 4 vCPUs (AMD EPYC, Intel Xeon).", "r²SCAN relaxation in VASP, 128 runs (165 atoms): 1,001 to 4,158 s each on 16 vCPUs (AMD EPYC, Intel Xeon).", "HSE06 single point in VASP, 4 runs (165 atoms): 1,374 to 1,859 s each on 16 vCPUs (AMD EPYC, Intel Xeon)."]}